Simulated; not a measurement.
{"formula": "MgBeSn2As4", "space_group": "I-4", "property": "orbital make-up of the electronic states", "method": {"name": "r²SCAN+rVV10, with Löwdin's projections of the states", "program": "our DFT code", "known_error": "In our tests on 61 crystals, our DFT code and VASP agreed within 0.05 eV on a centre and 1 point on a share nine times in ten, but another choice of orbitals often changes a share by 10 to 60% of itself, and typically moves a centre by 0.1 eV, or by 0.3 for an early metal's d and 0.7 for a metal's p."}, "notes": ["Our DFT code projects the states on free atoms' orbitals, made orthogonal by Löwdin's method, and our own script averages over energy, so counts and shares are approximate.", "A shell's centre is the mean energy of the middle 80% of its filled states, over all its element's atoms, and its marks are the means around their 10% and 90% points. Its count includes its share of the bonds, so a formally empty shell has one too.", "Energies are from the valence-band top, and states are counted down to −17 eV. A shell may have gaps between its marks, so its centre is a mean and needn't be a level. Weight in a distant band can pull a mark far out, and the centre too.", "The shares of the highest filled and the lowest empty state are means over any states that are degenerate with them. Those within 0.3 eV can differ, since a flatter band nearby can outweigh that state.", "The rest of the states lies in shells that aren't named, such as most elements' outer s, or in no orbital, as between the atoms. Most metals' empty p shells aren't projected on, so their neighbours' counts and shares take in part of that weight.", "These states are calculated without spin–orbit coupling, which would split Sn 5p.", "The remaining notes are on the crystal's structure and ground state.", "With spin–orbit coupling a gap in r²SCAN+rVV10 is usually too narrow, so it needn't be nearer the real one than the gap without."], "caution": "The crystal's structure or ground state is in some doubt; see the notes after the results.", "values": {"filled_shells": {"Sn 5s": {"electrons_per_atom": 1.3, "centre_eV": -7.78, "lower_mark_eV": -11.9, "upper_mark_eV": -5.2}, "Sn 5p": {"electrons_per_atom": 2.2, "centre_eV": null, "lower_mark_eV": null, "upper_mark_eV": -1.5}, "As 4s": {"electrons_per_atom": 1.6, "centre_eV": -10.68, "lower_mark_eV": -11.9, "upper_mark_eV": -6.2}, "As 4p": {"electrons_per_atom": 3.9, "centre_eV": -2.51, "lower_mark_eV": -5.6, "upper_mark_eV": -0.8}}, "shares_within_0.3_eV_of_the_valence_band_top_percent": {"As 4p": 88, "Sn 5p": 6, "As 4s": 1, "the rest": 5}, "shares_within_0.3_eV_of_the_conduction_band_bottom_percent": {"As 4p": 38, "Sn 5s": 26, "As 4s": 14, "Sn 5p": 7, "the rest": 15}, "shares_of_the_highest_filled_state_percent": {"As 4p": 91, "Sn 5p": 4, "As 4s": 1, "the rest": 5}, "shares_of_the_lowest_empty_state_percent": {"As 4p": 32, "Sn 5s": 26, "As 4s": 23, "the rest": 19}}, "structure": {"cell": {"a": 5.788, "c": 11.727}, "sites": [["Mg", "2a", 0, 0, 0], ["Be", "2c", 0, 0.5, 0.25], ["Sn", "2b", 0, 0, 0.5], ["Sn", "2d", 0, 0.5, 0.75], ["As", "8g", 0.2216, 0.2729, 0.1341]], "relaxed_in": "r²SCAN+rVV10", "starting_structure": "a calculated one from the Open Quantum Materials Database"}, "ground_state": {"method": "r²SCAN+rVV10", "program": "our DFT code", "energy_above_hull_meV_per_atom": 23, "magnetic_order": "none"}, "notes_on_the_results": {"notes": ["Part of Sn 5p lies far down, among the s bands, which pull its lower mark down to −10.9 eV, and can pull its centre too, which comes out at −4.03 eV, so neither is given as a value.", "The remaining notes are on the crystal's structure and ground state.", "At its size, the gap in r²SCAN+rVV10 is typically 20 to 40% too narrow, by our tests, and can be under half the real one."]}, "run_times": {"this_property": ["Our DFT code, r²SCAN+rVV10 single point with density of states (8 atoms, 6×6×6 k-mesh, 11×11×11 k-mesh for the density of states): 28 s on 16 vCPUs (AMD EPYC)."]}}